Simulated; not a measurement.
{"formula": "Ba0.875Sr0.125Cu2O2", "space_group": "I4_1/amd", "property": "random alloy", "of": {"alloy": "Ba1-xSrxCu2O2", "x": 0.125}, "method": {"name": "r²SCAN on a special quasirandom cell of 120 atoms, at 0 K and without the entropy of mixing; the gap is HSE06's without spin–orbit coupling, self-consistent on one k-point, plus what a dense mesh adds in the end members, and with degenerate band edges averaged", "program": "The DFT code, and icet 4.0 for the arrangement", "known_error": "In our tests on 80 compounds of Cu or Ag, HSE06 missed the measured gap by 0.35 eV on average, and was usually too narrow."}, "notes": ["The gap with spin–orbit coupling is HSE06's, less the 0.03 eV that the coupling takes from the end members' gaps in r²SCAN, in proportion.", "In our tests two codes' mixing energies differed by up to 1.3 meV per atom, which here would be 0.06 eV in the interaction parameter.", "The cell holds only 3 Sr atoms, so it is a rough stand-in for a random alloy, above all for the bowing.", "The distances are means over each shared site's 6 nearest atoms.", "The formation energy is relative to bcc Ba, fcc Sr (ferromagnetic in r²SCAN, unlike the real metal; the moments lower that metal by about 8 meV per Sr atom), fcc Cu and O₂ molecules.", "r²SCAN binds monovalent Cu in oxides too weakly against divalent Cu and the metal, by about 0.1 eV for each Cu atom in our test against measurement. So it makes Cu₂O unstable against CuO and Cu, though the real one is stable."], "values": {"band_gap_eV": 2.64, "band_gap_with_spin_orbit_eV": 2.61, "gap_type": "direct", "valence_top_at": "Γ", "conduction_bottom_at": "Γ", "bowing_at_this_x_eV": 0.14, "end_members_gaps_in_this_structure_eV": {"BaCu2O2": 2.58, "SrCu2O2": 3.19}, "mixing_energy_meV_per_atom": 0.9, "interaction_parameter_eV_per_shared_site": 0.039, "formation_energy_eV_per_atom": -1.498, "density_g_per_cm3": 5.94, "volume_Å3_per_atom": 16.23, "volume_above_vegards_law_percent": 0.0, "mean_nearest_neighbour_distances_Å": {"Ba–O": 2.79, "Sr–O": 2.63}}, "structure": {"origin_choice": 2, "cell": {"a": 5.698, "c": 9.993}, "sites": [[{"Ba": 0.875, "Sr": 0.125}, "4a", 0, 0.75, 0.125], ["Cu", "8d", 0, 0, 0.5], ["O", "8e", 0, 0.25, 0.1358]], "relaxed_in": "r²SCAN", "starting_structure": "one between the relaxed BaCu2O2 and SrCu2O2, both begun in the structure of BaCu2O2, which is a measured one from the Crystallography Open Database"}, "ground_state": {"method": "r²SCAN", "program": "dft", "energy_above_hull_meV_per_atom": 4}, "notes_on_the_results": {"notes": ["Among measured and predicted phases the hull is of BaCu2O2 (I4_1/amd), SrCuO2 (Cmcm) and Cu, and lies 3 meV per atom below the end members in this structure, from which the mixing energy is taken.", "The structure is the supercell's average, in BaCu2O2's symmetry, and the atoms lie up to 0.18 Å from its sites. A learned potential took the relaxation's first steps, and DFT finished it."]}, "run_times": {"this_property": ["r²SCAN single point, 2 runs (10 atoms): 9 s (75 k-points, spin-polarised) and 14 s (245 k-points) on 4 vCPUs (Intel Xeon).", "r²SCAN relaxation (10 atoms, 75 k-points, 4 steps): 8 s on 4 vCPUs (Intel Xeon Platinum 8375C).", "r²SCAN single point with band energies, 2 runs (10 atoms, 75 k-points): 5 s (bands at 3 k-points) and 8 s (bands at 59 k-points) on 4 vCPUs.", "The learned potential PET-MAD, first guess at the structure, which DFT may not use (10 atoms): 11 s on 4 vCPUs (AMD EPYC).", "r²SCAN single point, 4 runs (10 atoms): from 7 s (75 k-points, spin-polarised) to 15 s (96 k-points) on 4 vCPUs (AMD EPYC), summing to 42 s.", "r²SCAN relaxation (10 atoms, 75 k-points, 4 steps): 6 s on 4 vCPUs (AMD EPYC).", "r²SCAN relaxation (120 atoms, 2×2×2 k-mesh, 4 steps): 2.3 min on 16 vCPUs (AMD EPYC).", "r²SCAN single point with band energies, 4 runs (10 atoms): from 5 s (75 k-points, bands at 3 k-points) to 9 s (75 k-points, bands at 61 k-points) on 4 vCPUs (AMD EPYC), summing to 25 s.", "r²SCAN single point with band energies (120 atoms, 1 k-point, bands at 1 k-point): 26 s on 16 vCPUs (AMD EPYC).", "The learned potential PET-MAD, relaxations of the shaken end members, with the choice of their supercell (120 atoms): 61 s on 4 vCPUs (AMD EPYC).", "HSE06 single point with band energies, 4 runs (10 atoms, bands at 1 k-point): from 12 s (12 k-points) to 15 s (75 k-points) on 16 vCPUs (AMD EPYC), summing to 54 s.", "icet and the learned potential PET-MAD, search for a special quasirandom structure, and its relaxation to start DFT from (120 atoms): 94 s on 4 vCPUs (AMD EPYC).", "r²SCAN+SOC single point with band energies, 2 runs (10 atoms, 12 k-points, bands at 1 k-point): 12 s each on 4 vCPUs (AMD EPYC).", "HSE06 single point with unfolded bands (120 atoms, 1 k-point, bands at 1 k-point): 23 min on 32 vCPUs (AMD EPYC).", "Together these used 14 vCPU-hours.", "Its runs, timed or not, include those on its pure end members."]}}